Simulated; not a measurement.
{"formula": "BaCa2YPd", "space_group": "P4/mmm", "property": "Bader charges", "method": {"name": "r²SCAN, with Bader's analysis of the density", "program": "our DFT code", "known_error": "In our tests on over 100 crystals, our DFT code's and VASP's mean charges of an element differed by 0.01 e in the median, and by about 0.3 e at most, in perchlorates, where our DFT code's match a calculation with all the electrons."}, "notes": ["A Bader charge is not an oxidation state: in a salt it's usually smaller, and in an alloy it also counts how the atoms share the space.", "Our own script averages the atoms' charges, and gives any maximum of the density on a bond between two like atoms of a non-metal or metalloid to those atoms.", "Electrons between the atoms, as in an electride, count as an atom's unless the density has a maximum there."], "values": {"mean_charges_e": {"Ba": 0.6, "Ca": 1.18, "Y": 0.25, "Pd": -3.21}, "mean_basin_volumes_Å3": {"Ba": 43.5, "Ca": 20.2, "Y": 44.1, "Pd": 59.8}}, "structure": {"cell": {"a": 5.855, "c": 5.477}, "sites": [["Ba", "1a", 0, 0, 0], ["Ca", "2e", 0, 0.5, 0.5], ["Y", "1c", 0.5, 0.5, 0], ["Pd", "1d", 0.5, 0.5, 0.5]], "relaxed_in": "r²SCAN", "starting_structure": "a calculated one from the Alexandria database"}, "ground_state": {"method": "r²SCAN", "program": "our DFT code", "energy_above_hull_meV_per_atom": 91, "magnetic_order": "none"}, "run_times": {"this_property": ["Our DFT code, r²SCAN single point with Bader charges (5 atoms, 432 k-points): 13 s on 4 vCPUs (AMD EPYC)."]}}